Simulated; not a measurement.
{"formula": "GdIrGe2", "space_group": "Immm", "property": "Mössbauer parameters", "of": {"nucleus": "155Gd"}, "method": {"name": "r²SCAN", "program": "dft", "known_error": "In our tests its isomer shifts missed 17 measured ones by 0.02 mm/s on average, of a range of 0.7."}, "notes": ["The parameters are for atoms at rest. Velocities are for the γ ray of 86.5 keV. The coupling is eQVzz, for the ground level's tabulated quadrupole moment Q of +1270 mb (Stone, IAEA, INDC(NDS)-0833, 2021). A site's number counts its element's sites in the structure's order.", "The isomer shift is against a source in SmPd₃, from the density at the nucleus by a straight line that is fitted to the measured shifts of 17 sites. Thirteen of those sites are in closely related silicides, and none is in an oxide. In our tests on three metals, Vzz was 0.4 to 1.6 times the measured one.", "Spin–orbit coupling is left out, which can move the gradients at and beside Gd and Ir. In our tests it moved some heavy elements' by next to nothing, and Bi's in Bi₂Se₃ by over half.", "The gradients are those of the magnetic state, whose order, uneven filling of the orbitals or slight distortion can give a site a gradient or an asymmetry that the structure's symmetry forbids.", "The remaining notes are on the crystal's structure and ground state.", "r²SCAN can choose the wrong magnetic order in a metal."], "caution": "The crystal's structure or ground state is in some doubt; see the notes after the results.", "values": {"sites": {"Gd1": {"isomer_shift_mm_per_s": 0.58, "quadrupole_coupling_mm_per_s": 5.98, "Vzz_1e21_V_per_m2": 13.6, "asymmetry": 0.63, "Vzz_axis": "along b"}, "Gd2": {"isomer_shift_mm_per_s": 0.57, "quadrupole_coupling_mm_per_s": -2.86, "Vzz_1e21_V_per_m2": -6.49, "asymmetry": 0.44, "Vzz_axis": "along b (towards a neighbouring Ge)"}}, "mean_isomer_shift_mm_per_s": 0.57}, "structure": {"cell": {"a": 4.301, "b": 8.872, "c": 16.082}, "sites": [["Gd", "4g", 0, 0.2395, 0], ["Gd", "4i", 0, 0, 0.2062], ["Ir", "8l", 0, 0.2481, 0.3542], ["Ge", "4i", 0, 0, 0.4223], ["Ge", "4j", 0.5, 0, 0.077], ["Ge", "8l", 0, 0.3459, 0.2001]], "relaxed_in": "r²SCAN", "starting_structure": "a calculated one from the Open Quantum Materials Database"}, "ground_state": {"method": "r²SCAN", "program": "dft", "energy_above_hull_meV_per_atom": 0, "magnetic_order": "antiferromagnetic", "kind_of_order_is_decided_in_this_method": false}, "notes_on_the_results": {"notes": ["No hyperfine field is given, since in our tests at Eu and Gd its contact part was 3 to 8 times the whole measured field.", "The remaining notes are on the crystal's structure and ground state.", "The magnetic order is undecided, since the lowest states are too close to rank with confidence."]}, "run_times": {"this_property": ["r²SCAN single point with electric field gradients, 2 runs (16 atoms, spin-polarised): 2.2 min (288 k-points) and 5.0 min (640 k-points) on 16 vCPUs (AMD EPYC)."]}}